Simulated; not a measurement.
{"formula": "ScZrCS", "space_group": "P-6m2", "property": "electric field gradients and quadrupole couplings", "method": {"name": "r²SCAN", "program": "dft", "known_error": "In our tests on 74 crystals, 83 quadrupole couplings of various elements lay typically 10% from the measured ones, and within 25% four times in five, though small ones can be far off."}, "notes": ["The gradients are for atoms at rest. Vzz is the tensor's principal value of largest size. A coupling is the size of eQVzz/h, for the isotope's tabulated quadrupole moment Q (Stone, IAEA, INDC(NDS)-0833, 2021). A site's number counts its element's sites in the structure's order."], "caution": "Some of these results are doubtful; see the notes after them.", "structure": {"cell": {"a": 3.431, "c": 12.078}, "sites": [["Sc", "2g", 0, 0, 0.3559], ["Zr", "2h", "1/3", "2/3", 0.1518], ["C", "2i", "2/3", "1/3", 0.2497], ["S", "1a", 0, 0, 0], ["S", "1d", "1/3", "2/3", 0.5]], "relaxed_in": "r²SCAN", "starting_structure": "a calculated one from the Open Quantum Materials Database"}, "values": {"sites": {"Sc": {"Vzz_1e21_V_per_m2": -0.31, "asymmetry": 0.0, "Vzz_axis": "along c", "isotope": "45Sc", "quadrupole_coupling_size_MHz": 1.66, "highest_NQR_line_MHz": 0.356}, "Zr": {"Vzz_1e21_V_per_m2": 1.18, "asymmetry": 0.0, "isotope": "91Zr", "quadrupole_coupling_size_MHz": 5.04, "highest_NQR_line_MHz": 1.51}, "C": {"Vzz_1e21_V_per_m2": 0.46, "asymmetry": 0.0}, "S1": {"Vzz_1e21_V_per_m2": 2.02, "asymmetry": 0.0, "isotope": "33S", "quadrupole_coupling_size_MHz": 3.39, "highest_NQR_line_MHz": 1.69}, "S2": {"Vzz_1e21_V_per_m2": 2.47, "asymmetry": 0.0, "isotope": "33S", "quadrupole_coupling_size_MHz": 4.14, "highest_NQR_line_MHz": 2.07}}}, "ground_state": {"method": "r²SCAN", "program": "dft", "energy_above_hull_meV_per_atom": 44, "magnetic_order": "none"}, "notes_on_the_results": {"notes": ["At Zr, C, S1 and S2, a coarser mesh of k-points may change the gradient by up to a quarter, or by 0.04 × 10²¹ V/m² where it is small."]}, "run_times": {"this_property": ["r²SCAN single point with electric field gradients (8 atoms, 4,032 k-points): 25 s on 16 vCPUs (Intel Xeon).", "r²SCAN single point with electric field gradients (8 atoms, 2,166 k-points): 38 s on 4 vCPUs (Intel Xeon).", "Together these used 9.2 vCPU-minutes."]}}